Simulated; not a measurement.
{"property": "migration barrier of a dopant or an impurity", "host": "Ga2O3", "host_structure": "β-phase", "guest": "Co", "defect": "interstitial Co", "charge": 1, "unpaired_electrons": 2, "choice_of_charge": "A rough first look in r²SCAN tried the charges +3, +2, +1 and 0. This one was taken as the lowest of those over part of the gap. It needn't be the stable one at a given Fermi level.", "definition": "The highest point of the lowest path that was found on which the guest can travel without end in at least one direction, counted from the defect's lowest form (a form is a relaxed local minimum), at a fixed charge and spin. As for diffusion in equilibrium, the path needn't pass through that form, though a guest that starts there has to get out of it first. The guest may take a host atom's site while that atom stays beside it (within 3.3 Å for the lowest form, unless the path has a lower one, and about 4.5 Å on the way, or 0.3 Å more in the larger cell). It leaves out the energy to form the defect, and any trapping at others.", "method": "Plane-wave PAW DFT in our DFT code, on the host's r²SCAN lattice, with the supercell fixed and all atoms free. Forms were relaxed from many starts and joined by climbing-image elastic bands, in r²SCAN at 420 eV, in 90 sites with one mean-value k-point. The search then went on from its low forms and hops in 240 sites with one mean-value k-point. In all it took 118 relaxations and 77 bands in r²SCAN. r²SCAN's barrier is from single points on the deciding structures, at 520 eV with 2×2×2 k-points. HSE06's adds to each of those the change from r²SCAN to HSE06 in the 90-site cell, where both relaxed the forms and the bands. HSE06 had no search of its own. The number of unpaired electrons was held, and a path on which it changes could be lower. A charged cell has a uniform background, and no correction, which would nearly cancel in a barrier. There is no zero-point, thermal, spin–orbit or added dispersion term.", "known_errors": "Against measured barriers of interstitials, r²SCAN missed 13 in covalent semiconductors, mostly silicon, by 0.11 eV on average (at worst 0.75 too low); 5 of H, Li and He in TiO₂, SnO₂ and In₂O₃ by 0.42 eV on average (at worst 1.15 too low); and 10 loosely measured ones, most in nitrides, by 0.43 eV on average (at worst 1.15 too low). HSE06 did about as well. None was of a halogen or in HfO₂, ZrO₂ or Al₂O₃, and a measured barrier can include trapping or be along a harder direction. The search can miss a lower form or path. A second one, with other random starts and twice the effort, moved 3 of 97 barriers by over 0.1 eV. VASP, on the same structures, came within 0.02 eV of 18 r²SCAN barriers of closed-shell defects in hosts with a gap, on average, and 0.11 at worst.", "migration_barrier_eV": {"r2SCAN": 0.15, "HSE06": 0.08}, "r2SCAN_barrier_is_for_travel": "along [0 1 0]", "directions": {"about": "These are r²SCAN's as relaxed, and those by extent count from form A. Directions and planes are in the conventional cell, and stand for their equivalents, which together may span more dimensions than one path does. All but the lowest had a lighter search, and so are upper bounds.", "r2SCAN_barriers_by_extent_of_travel_eV": {"along [0 1 0]": 0.15, "within the (0 0 1) plane": 1.34, "in all three dimensions": 1.43}}, "path": {"about": "Structures and energies here are r²SCAN's as relaxed, before the final single points, and energies count from form A. A letter stands for all of a form's copies by symmetry, and a hop may be taken either way. Up to five of the lowest forms are listed, with those on the path. Other atoms than those named may lie well off their sites.", "forms": {"A": {"r2SCAN_energy_eV": 0.0, "is": "Co between the sites. Nearest to the guest are 2 O at 1.87 Å, 2 O at 2.11 to 2.13 Å and 1 Ga at 2.20 Å."}, "B": {"r2SCAN_energy_eV": 0.11, "is": "Co between the sites. Nearest to the guest are 2 O at 1.83 Å."}, "C": {"r2SCAN_energy_eV": 0.13, "is": "Co between the sites. Nearest to the guest are 3 O at 1.83 to 1.97 Å."}, "D": {"r2SCAN_energy_eV": 0.35, "is": "Co between the sites. Nearest to the guest are 4 O at 1.84 to 2.10 Å."}, "E": {"r2SCAN_energy_eV": 0.52, "is": "Co between the sites. Nearest to the guest are 4 O at 1.82 to 2.07 Å and 1 Ga at 2.21 Å."}}, "hops": [{"hop": 1, "between": ["C", "B"], "largest_moves": "Co by 0.8 Å", "r2SCAN_energies_along_it_eV": [0.13, 0.14, 0.15, 0.12, 0.11], "is_the_highest": true, "its_moments_or_occupations_change_on_the_way": true}], "a_sequence_of_hops_that_repeats": [1, 1], "at_the_highest_saddle": "Nearest to the guest are 2 O at 1.83 to 1.87 Å and 1 O at 2.16 Å.", "r2SCAN_top_of_the_lowest_path_found_that_passes_through_A_as_relaxed_eV": 0.21, "in_HSE06": "Its value is from another path than this one, which comes close in r²SCAN."}, "r2SCAN_as_relaxed_by_sites_in_the_supercell_eV": {"90": 0.15, "240": 0.15, "90, for the larger cell's form and saddle": 0.15}, "structures": {"about": "The cells are the host's r²SCAN ones. The atoms are those within 4.5 Å of the guest, in Å from it, as r²SCAN relaxed them. The saddle needn't lie beside the lowest form.", "space_group": "C2/m (12)", "conventional_cell_ang": [[12.255, 0.0, 0.0], [0.0, 3.039, 0.0], [-1.386, 0.0, 5.64]], "supercell_ang": [[13.641, 0.0, -5.64], [-2.772, 9.117, 11.281], [-2.772, -9.117, 11.281]], "lowest_form": ["Co 0.00 0.00 0.00", "O 0.63 1.75 0.17", "O 0.63 -1.76 0.17", "O -1.00 0.00 -1.86", "O -1.77 -0.01 1.19", "Ga 1.54 -0.01 -1.58", "Ga -2.43 -0.01 -0.61", "Ga 1.24 1.58 1.91", "Ga 1.24 -1.58 1.91", "O 2.18 0.00 2.06", "O 3.17 0.00 -0.76", "O 1.27 1.55 -2.59", "O 1.27 -1.56 -2.60", "Ga 1.06 3.09 -1.12", "Ga 1.06 -3.10 -1.12", "O -0.18 1.50 3.11", "O -0.18 -1.51 3.11", "Ga -2.08 1.53 2.43", "Ga -2.08 -1.54 2.43", "O -0.83 3.01 -1.82", "O -0.83 -3.02 -1.82", "Ga -0.73 1.51 -3.22", "Ga -0.73 -1.52 -3.22", "O -3.24 1.58 -0.82", "O -3.24 -1.59 -0.82", "O -1.74 3.04 1.26", "O -1.74 -3.05 1.26", "Ga -2.17 3.05 -0.52", "Ga -2.17 -3.06 -0.52", "O 2.98 3.02 -0.79", "O 2.98 -3.03 -0.79", "O 2.20 3.09 2.13", "O 2.20 -3.10 2.13", "O -0.32 0.00 -4.37", "Ga 4.07 1.57 -0.48", "Ga 4.07 -1.58 -0.48", "O -2.23 0.00 3.79"], "highest_saddle": ["Co 0.00 0.00 0.00", "O 1.68 0.37 -0.61", "O -1.29 -1.20 0.63", "O -1.07 1.77 0.62", "Ga 1.97 0.34 1.35", "Ga -1.64 -1.22 -1.30", "Ga -1.56 0.35 1.98", "O 0.50 0.33 2.55", "Ga -1.57 1.84 -1.19", "O -0.17 -1.20 -2.49", "Ga 1.82 -1.22 -1.87", "O -2.59 0.34 -1.49", "O -0.16 1.82 -2.42", "O 1.37 -2.66 -0.62", "Ga 1.79 1.91 -1.83", "Ga 1.82 -2.70 1.16", "O 2.87 -1.22 1.50", "Ga -1.44 -2.75 1.82", "O 0.46 -2.67 2.45", "O 1.38 3.36 -0.61", "O -3.38 0.34 1.47", "O 1.90 0.32 -3.18", "O 2.87 1.90 1.50", "O -1.59 -1.18 3.22", "Ga -0.01 0.32 -3.87", "Ga 1.83 3.38 1.16", "O -2.55 -2.76 -1.46", "O -1.59 1.85 3.22", "Ga -1.39 3.37 1.79", "Ga 0.34 -1.18 3.91", "O 3.68 -1.20 -1.46", "O 0.48 3.34 2.46", "Ga 0.34 1.84 3.92", "O 3.68 1.88 -1.47", "O -1.05 -4.23 0.63", "O -2.52 3.37 -1.43"]}, "warnings_in_any_run_including_those_set_aside": {"cutoff_below_recommended": "The cutoff of 420 eV is below the recommended 500 eV.", "changed_orbitals": "An atom's p, d or f electrons moved to other orbitals or atoms between two SCF runs.", "neb_electronic_states": "The barrier may be based on energies from two different electronic states.", "neb_end_point": "The last end point is at least 0.102 eV higher than another geometry on the same side of the energy maximum, so the barrier from this end point is underestimated.", "band_order_not_read": "Two electronic states cross at the path's highest point."}, "run_times": ["a first look at one charge, with several r²SCAN relaxations side by side, in our DFT code (91 atoms): 434 s on 16 vCPUs (AMD EPYC).", "a stretch of the search, which is many r²SCAN relaxations and elastic bands, in our DFT code, 4 runs (91 atoms): 4,418 to 7,099 s each on 16 vCPUs (AMD EPYC).", "r²SCAN single point, in our DFT code, 4 runs (91 atoms): 15 to 41 s each on 16 vCPUs (AMD EPYC).", "a stretch of the search, which is many r²SCAN relaxations and elastic bands, in our DFT code, 3 runs (241 atoms): 1,514 to 6,992 s each on 32 vCPUs (AMD EPYC).", "r²SCAN single point, at the higher cutoff and on the finer mesh, in our DFT code, 6 runs (241 atoms): 513 to 943 s each on 16 vCPUs (AMD EPYC).", "relaxations in r²SCAN and then in HSE06, in our DFT code, 3 runs (91 atoms): 227 to 323 s each on 16 vCPUs (AMD EPYC).", "elastic bands in r²SCAN and then in HSE06, with their ends' relaxations, in our DFT code, 3 runs (91 atoms): 1,432 to 1,733 s each on 16 vCPUs (AMD EPYC).", "HSE06 single point, in our DFT code (91 atoms): 186 s on 16 vCPUs (AMD EPYC)."]}